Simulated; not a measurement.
{"material": "Hf₂Au on BP(001)", "family": "metallic compounds on III–V and II–VI semiconductors", "design": {"semiconductor": "BP", "face": "(001)", "contact": "Hf2Au"}, "name": "Hf₂Au on BP(001)", "semiconductor": "BP", "semiconductor_face": "(001)", "contact": "Hf2Au", "contact_structure": "relaxed from COD 1510176", "contact_space_group": "I4/mmm", "spin": "none, so any magnetic order is left out", "terminating_element": null, "segregated_element": null, "method": "Periodic cells of alternating semiconductor and contact, each with two interfaces and its own orientation of the contact, which takes the strain. The learned potential PET-MAD chose each cell's endings and arrangement. Our DFT code then relaxed all but the semiconductor's middle in r²SCAN (PAW, 480 eV). A barrier joins r²SCAN's Fermi level to the bulk's HSE06 band edges through the electrostatic potential in that middle, with spin–orbit coupling in the valence edge. It and the interface energy are means of the cell's two interfaces. The interface energy is against the bulk semiconductor and the strained contact, whose strain energy is the learned potential's, at the chemical potentials given, which are in the middle of any range that is left free, and against the pure element for any added atoms. That with no reservoir has each cell at the potentials that favour it least, of those that the two crystals allow. A relaxation has settled once its forces are under 0.12 eV/Å and the next step promises under 0.03 eV, or once they are under 0.35 eV/Å and two steps have gained under 0.03 eV.", "check_against_measurements": {"summary": "This method failed its comparison with measurements on such contacts. Against 47 published barriers of cleanly laid contacts on III–V crystals, nearly all pure metals and two on an antimony-covered face, it was 0.30 eV off (root mean square), and 0.19 eV too low on average. The difference between two contacts on one crystal was 0.22 eV off, which is worse than the 0.17 eV of predicting none, though the difference between two semiconductors under one metal did beat that. These compounds, the ordered alloys and interface energies are unchecked. So these values are this method's, and aren't known to be a real contact's.", "properties": {}}, "notes": ["every interface is clean and at 0 K; the search lets the outer 3 to 4 Å of each crystal mix, which for a reactive metal can take up most or all of the contact, as that may be only 11 Å thick", "the search is short and can miss the lowest arrangement, and the barriers have no image lowering or band bending", "the k-mesh is shifted to leave out the zone's centre, so states at a band's very edge aren't sampled; a negative barrier means that the Fermi level lies in the band, and its size is rough", "VASP supplied the band edges' small steps from the k-mesh to the true extrema, and the spin–orbit shift"], "caution": "Some of these results are doubtful; see the notes after them.", "electron_barrier_eV": 0.83, "hole_barrier_eV": 1.12, "hse06_band_gap_eV": 1.95, "interface_energy_J_per_m2": 0.8, "interface_energy_with_no_reservoir_J_per_m2": 1.53, "values_are": "means over the cells", "cells_without_a_result": 0, "barrier_standard_error_eV": 0.15, "barrier_standard_error_is": "from the difference between a cell's two interfaces", "chemical_potentials_against_the_elements_eV": {"B": -0.48, "P": -0.48, "Hf": -0.35, "Au": -0.69}, "cells": [{"contact_face": "(001)", "contact_strains_percent": [-0.7, -0.7], "area_angstrom2": 41.1, "formula": "Au12B36Hf24P40", "electron_barrier_eV": 0.68, "hole_barrier_eV": 1.27, "interface_energy_J_per_m2": 0.64, "k_mesh": [4, 4, 1], "largest_force_eV_per_angstrom": 0.069, "relaxation_settled": true, "thickest_mixed_layer_angstrom": 0.0, "contact_atoms": 36, "contact_atoms_over_3.6_angstrom_from_the_semiconductors": 20, "structure_from_the_learned_potential": {"lattice_angstrom": [[6.409, 0.0, 0.0], [0.0, 6.409, 0.0], [1.589, 1.625, 38.97]], "species": ["Au", "Au", "Au", "Au", "Hf", "Hf", "Hf", "Hf", "P", "P", "P", "P", "B", "B", "B", "B", "P", "P", "P", "P", "B", "B", "B", "B", "P", "P", "P", "P", "B", "B", "B", "B", "P", "P", "P", "P", "B", "B", "B", "B", "P", "P", "P", "P", "B", "B", "B", "B", "P", "P", "P", "P", "B", "B", "B", "B", "P", "P", "P", "P", "B", "B", "B", "B", "P", "P", "P", "P", "B", "B", "B", "B", "P", "P", "P", "P", "B", "B", "B", "B", "P", "P", "P", "P", "Hf", "Hf", "Hf", "Hf", "Au", "Au", "Au", "Au", "Hf", "Hf", "Hf", "Hf", "Hf", "Hf", "Hf", "Hf", "Au", "Au", "Au", "Au", "Hf", "Hf", "Hf", "Hf", "Hf", "Hf", "Hf", "Hf"], "cartesian_positions_angstrom": [[4.82, 6.379, -13.674], [1.589, 3.176, -13.675], [4.82, 3.175, -13.674], [1.589, 6.379, -13.675], [3.202, 1.574, -11.67], [3.202, 4.779, -11.669], [6.406, 1.573, -11.631], [6.406, 4.778, -11.63], [1.618, 3.182, -10.272], [1.618, 6.387, -10.272], [4.792, 3.182, -10.272], [4.792, 6.387, -10.272], [0.003, 3.205, -9.093], [0.003, 6.409, -9.093], [3.207, 3.204, -9.06], [3.207, 6.41, -9.06], [6.41, 4.807, -7.941], [6.41, 1.603, -7.942], [3.205, 1.602, -7.924], [3.205, 4.807, -7.925], [4.809, 4.807, -6.802], [1.599, 1.602, -6.802], [4.81, 1.602, -6.802], [1.6, 4.807, -6.802], [1.598, -0.0, -5.666], [1.598, 3.204, -5.666], [4.809, -0.0, -5.667], [4.809, 3.204, -5.667], [3.204, 3.205, -4.535], [3.204, 0.0, -4.535], [6.408, 3.205, -4.532], [6.408, 0.0, -4.532], [3.205, 4.807, -3.399], [3.205, 1.602, -3.399], [6.409, 4.807, -3.399], [6.409, 1.602, -3.399], [4.807, 1.602, -2.266], [4.807, 4.807, -2.266], [1.602, 1.602, -2.266], [1.602, 4.807, -2.266], [4.807, 3.205, -1.133], [4.807, 0.0, -1.133], [1.602, 3.205, -1.133], [1.602, 0.0, -1.133], [0.0, 0.0, 0.0], [0.0, 3.205, 0.0], [3.205, 0.0, 0.0], [3.205, 3.205, 0.0], [0.0, 1.602, 1.133], [0.0, 4.807, 1.133], [3.205, 1.602, 1.133], [3.205, 4.807, 1.133], [1.602, 4.807, 2.266], [1.602, 1.602, 2.266], [4.807, 4.807, 2.266], [4.807, 1.602, 2.266], [1.602, 0.0, 3.399], [1.602, 3.205, 3.399], [4.807, 0.0, 3.399], [4.807, 3.205, 3.399], [3.204, 3.203, 4.534], [3.204, -0.001, 4.534], [-0.0, 3.203, 4.534], [-0.0, -0.0, 4.534], [3.204, 4.804, 5.667], [3.204, 1.602, 5.667], [-0.001, 4.804, 5.667], [-0.0, 1.602, 5.668], [1.602, 1.604, 6.805], [4.806, 4.805, 6.805], [4.806, 1.604, 6.805], [1.601, 4.806, 6.805], [4.807, 6.408, 7.929], [1.602, 6.409, 7.929], [1.602, 3.204, 7.938], [4.806, 3.205, 7.938], [6.409, 0.002, 9.069], [3.204, 0.002, 9.068], [3.204, 3.207, 9.087], [6.408, 3.207, 9.087], [3.188, 4.816, 10.273], [6.392, 4.816, 10.273], [6.393, 1.594, 10.273], [3.188, 1.594, 10.273], [4.783, 3.206, 11.636], [1.578, 3.206, 11.637], [1.578, 6.411, 11.66], [4.783, 0.001, 11.659], [3.185, 4.791, 13.677], [-0.021, 1.603, 13.677], [-0.021, 4.791, 13.677], [3.185, 1.603, 13.677], [1.583, 6.402, 15.529], [1.583, 3.197, 15.536], [4.788, 6.402, 15.53], [4.788, 3.197, 15.538], [-0.018, 1.592, 17.576], [-0.018, 4.8, 17.576], [3.185, 1.592, 17.576], [3.184, 4.8, 17.576], [4.788, 3.198, 19.476], [4.788, 6.402, 19.481], [1.584, 3.198, 19.483], [1.584, 6.402, 19.488], [-0.019, 1.595, 21.396], [-0.019, 4.798, 21.396], [3.191, 1.595, 21.396], [3.191, 4.798, 21.396], [4.791, 3.196, 23.446], [4.791, 6.4, 23.444], [1.587, 3.196, 23.434], [1.587, 6.4, 23.432]]}, "structure_relaxed_in_r2scan": {"lattice_angstrom": [[6.409, 0.0, 0.0], [0.0, 6.409, 0.0], [1.59, 1.611, 39.01]], "species": ["Au", "Au", "Au", "Au", "Hf", "Hf", "Hf", "Hf", "P", "P", "P", "P", "B", "B", "B", "B", "P", "P", "P", "P", "B", "B", "B", "B", "P", "P", "P", "P", "B", "B", "B", "B", "P", "P", "P", "P", "B", "B", "B", "B", "P", "P", "P", "P", "B", "B", "B", "B", "P", "P", "P", "P", "B", "B", "B", "B", "P", "P", "P", "P", "B", "B", "B", "B", "P", "P", "P", "P", "B", "B", "B", "B", "P", "P", "P", "P", "B", "B", "B", "B", "P", "P", "P", "P", "Hf", "Hf", "Hf", "Hf", "Au", "Au", "Au", "Au", "Hf", "Hf", "Hf", "Hf", "Hf", "Hf", "Hf", "Hf", "Au", "Au", "Au", "Au", "Hf", "Hf", "Hf", "Hf", "Hf", "Hf", "Hf", "Hf"], "cartesian_positions_angstrom": [[4.801, 6.395, -13.765], [1.605, 3.191, -13.765], [4.801, 3.191, -13.765], [1.605, 6.395, -13.765], [3.204, 1.596, -11.673], [3.204, 4.801, -11.673], [6.409, 1.597, -11.695], [6.409, 4.801, -11.695], [1.595, 3.201, -10.32], [1.595, 6.405, -10.32], [4.816, 3.201, -10.321], [4.816, 6.405, -10.321], [0.001, 3.207, -9.101], [0.001, 6.412, -9.101], [3.205, 3.206, -9.115], [3.205, 6.41, -9.115], [6.409, 4.809, -7.956], [6.409, 1.605, -7.955], [3.204, 1.604, -7.965], [3.204, 4.808, -7.964], [4.806, 4.808, -6.82], [1.604, 1.603, -6.819], [4.805, 1.603, -6.82], [1.603, 4.808, -6.819], [1.605, 0.001, -5.679], [1.605, 3.205, -5.679], [4.806, 0.001, -5.68], [4.806, 3.205, -5.68], [3.206, 3.204, -4.538], [3.206, 0.0, -4.538], [6.41, 3.205, -4.54], [6.41, -0.0, -4.54], [3.205, 4.807, -3.399], [3.205, 1.602, -3.399], [6.409, 4.807, -3.399], [6.409, 1.602, -3.399], [4.807, 1.602, -2.266], [4.807, 4.807, -2.266], [1.602, 1.602, -2.266], [1.602, 4.807, -2.266], [4.807, 3.205, -1.133], [4.807, 0.0, -1.133], [1.602, 3.205, -1.133], [1.602, 0.0, -1.133], [0.0, 0.0, 0.0], [0.0, 3.205, 0.0], [3.205, 0.0, 0.0], [3.205, 3.205, 0.0], [0.0, 1.602, 1.133], [0.0, 4.807, 1.133], [3.205, 1.602, 1.133], [3.205, 4.807, 1.133], [1.602, 4.807, 2.266], [1.602, 1.602, 2.266], [4.807, 4.807, 2.266], [4.807, 1.602, 2.266], [1.602, 0.0, 3.399], [1.602, 3.205, 3.399], [4.807, 0.0, 3.399], [4.807, 3.205, 3.399], [3.204, 3.209, 4.538], [3.204, 0.001, 4.538], [-0.0, 3.208, 4.539], [-0.0, 0.001, 4.539], [3.205, 4.809, 5.681], [3.205, 1.605, 5.676], [0.001, 4.809, 5.682], [0.001, 1.605, 5.678], [1.604, 1.602, 6.817], [4.807, 4.807, 6.822], [4.807, 1.602, 6.817], [1.603, 4.806, 6.822], [4.809, 6.411, 7.96], [1.604, 6.41, 7.959], [1.604, 3.203, 7.96], [4.809, 3.203, 7.959], [6.411, 0.0, 9.105], [3.206, 0.0, 9.105], [3.206, 3.205, 9.104], [6.41, 3.205, 9.105], [3.2, 4.808, 10.316], [6.405, 4.808, 10.316], [6.405, 1.602, 10.315], [3.2, 1.602, 10.315], [4.8, 3.204, 11.68], [1.596, 3.205, 11.68], [1.596, 6.409, 11.682], [4.8, 0.0, 11.682], [3.19, 4.802, 13.765], [-0.014, 1.6, 13.764], [-0.014, 4.802, 13.765], [3.19, 1.6, 13.764], [1.589, 6.406, 15.529], [1.589, 3.201, 15.53], [4.794, 6.406, 15.527], [4.794, 3.201, 15.529], [-0.013, 1.598, 17.578], [-0.013, 4.803, 17.578], [3.192, 1.598, 17.578], [3.192, 4.803, 17.578], [4.794, 3.201, 19.504], [4.794, 6.406, 19.505], [1.589, 3.201, 19.5], [1.589, 6.406, 19.501], [-0.012, 1.599, 21.427], [-0.012, 4.803, 21.427], [3.19, 1.599, 21.427], [3.19, 4.803, 21.427], [4.793, 3.201, 23.474], [4.793, 6.405, 23.474], [1.589, 3.2, 23.478], [1.589, 6.405, 23.477]]}}, {"contact_face": "(001)", "contact_strains_percent": [-0.7, -0.7], "area_angstrom2": 51.3, "formula": "Au10B45Hf30P52", "electron_barrier_eV": 0.98, "hole_barrier_eV": 0.97, "interface_energy_J_per_m2": 0.97, "rough_electron_barriers_at_the_semiconductors_upper_and_lower_faces_from_the_field_in_its_middle_eV": [0.68, 1.29], "k_mesh": [4, 4, 1], "largest_force_eV_per_angstrom": 0.056, "relaxation_settled": true, "thickest_mixed_layer_angstrom": 1.8, "contact_atoms": 40, "contact_atoms_over_3.6_angstrom_from_the_semiconductors": 24, "structure_from_the_learned_potential": {"lattice_angstrom": [[3.205, 6.409, 0.0], [-6.409, 3.205, 0.0], [1.619, 0.432, 38.51]], "species": ["Hf", "Hf", "Hf", "Hf", "Hf", "Hf", "Hf", "Hf", "Hf", "Hf", "P", "P", "P", "P", "P", "P", "B", "B", "B", "B", "B", "P", "P", "P", "P", "P", "B", "B", "B", "B", "B", "P", "P", "P", "P", "P", "B", "B", "B", "B", "B", "P", "P", "P", "P", "P", "B", "B", "B", "B", "B", "P", "P", "P", "P", "P", "B", "B", "B", "B", "B", "P", "P", "P", "P", "P", "B", "B", "B", "B", "B", "P", "P", "P", "P", "P", "B", "B", "B", "B", "B", "P", "P", "P", "P", "P", "B", "B", "B", "B", "B", "P", "P", "P", "P", "P", "B", "B", "B", "B", "B", "P", "P", "P", "P", "P", "Hf", "Hf", "Hf", "Hf", "Hf", "P", "Hf", "Hf", "Hf", "Hf", "Hf", "Au", "Au", "Au", "Au", "Au", "Hf", "Hf", "Hf", "Hf", "Hf", "Hf", "Hf", "Hf", "Hf", "Hf", "Au", "Au", "Au", "Au", "Au"], "cartesian_positions_angstrom": [[-2.233, 6.288, -14.694], [2.22, 5.718, -14.652], [-0.383, 3.678, -14.606], [-2.911, 1.83, -14.561], [-4.858, 4.296, -14.476], [-4.506, 6.723, -12.706], [-0.003, 5.952, -12.56], [-2.449, 4.203, -12.473], [-1.878, 8.307, -12.459], [-0.906, 1.463, -12.373], [-4.89, 4.452, -11.662], [-1.606, 6.422, -10.366], [-1.584, 3.031, -10.277], [1.6, 6.105, -10.167], [1.594, 3.773, -10.152], [-4.797, 2.977, -10.104], [-3.182, 6.476, -9.122], [-0.017, 3.275, -9.106], [-3.154, 3.148, -9.083], [-0.036, 6.381, -9.081], [-3.199, 9.58, -9.022], [-3.21, 4.815, -8.006], [0.02, 1.63, -7.984], [0.014, 7.982, -7.939], [-0.06, 4.816, -7.916], [-3.162, 8.0, -7.881], [-4.797, 4.806, -6.834], [-1.581, 1.606, -6.821], [1.59, 4.803, -6.807], [-1.639, 4.821, -6.798], [-1.574, 8.006, -6.768], [-4.792, 3.214, -5.671], [1.598, 3.2, -5.678], [1.613, 6.412, -5.676], [-1.612, 3.206, -5.677], [-1.606, 6.406, -5.65], [0.006, 6.408, -4.533], [-3.201, 3.206, -4.531], [-3.211, 6.411, -4.529], [0.008, 0.001, -4.537], [-0.003, 3.203, -4.54], [-3.205, 1.602, -3.399], [-3.205, 4.807, -3.399], [-3.205, 8.012, -3.399], [0.0, 1.602, -3.399], [0.0, 4.807, -3.399], [1.602, 4.807, -2.266], [-1.602, 1.602, -2.266], [-1.602, 4.807, -2.266], [-1.602, 8.012, -2.266], [-4.807, 4.807, -2.266], [1.602, 6.409, -1.133], [-1.602, 3.205, -1.133], [-1.602, 6.409, -1.133], [-4.807, 3.205, -1.133], [1.602, 3.205, -1.133], [-3.205, 6.409, 0.0], [0.0, 0.0, 0.0], [0.0, 3.205, 0.0], [0.0, 6.409, 0.0], [-3.205, 3.205, 0.0], [-3.205, 8.012, 1.133], [0.0, 1.602, 1.133], [0.0, 4.807, 1.133], [-3.205, 1.602, 1.133], [-3.205, 4.807, 1.133], [-1.602, 4.807, 2.266], [-1.602, 8.012, 2.266], [-4.807, 4.807, 2.266], [1.602, 4.807, 2.266], [-1.602, 1.602, 2.266], [-1.602, 6.409, 3.399], [-4.807, 3.205, 3.399], [1.602, 3.205, 3.399], [1.602, 6.409, 3.399], [-1.602, 3.205, 3.399], [0.0, 3.204, 4.534], [-0.001, 6.41, 4.534], [-3.203, 3.203, 4.535], [-3.206, 6.41, 4.535], [0.0, -0.001, 4.534], [0.003, 4.809, 5.664], [-3.207, 1.599, 5.672], [-3.206, 4.806, 5.665], [-3.204, 8.013, 5.671], [-0.006, 1.599, 5.665], [-1.598, 4.808, 6.796], [-4.816, 4.805, 6.797], [1.604, 4.812, 6.809], [-1.604, 8.011, 6.814], [-1.607, 1.597, 6.81], [1.602, 3.204, 7.914], [-1.606, 3.205, 7.914], [-1.594, 6.4, 7.938], [-4.819, 3.211, 7.94], [1.601, 6.408, 7.963], [-0.002, 3.208, 9.026], [-3.207, 6.39, 9.042], [-3.205, 3.226, 9.046], [-0.008, 6.41, 9.112], [-6.405, 3.203, 9.117], [-3.245, 1.658, 10.27], [0.027, 1.653, 10.273], [-0.049, 4.757, 10.276], [-3.185, 7.946, 10.277], [-3.213, 4.807, 10.289], [1.59, 6.404, 11.446], [-4.9, 3.237, 11.732], [-1.652, 3.122, 11.753], [-1.539, 6.372, 11.75], [1.615, 3.279, 11.762], [-3.227, 4.792, 13.23], [-3.421, 2.365, 14.225], [0.761, 1.786, 14.224], [-0.805, 4.595, 14.227], [-3.025, 7.212, 14.233], [1.585, 6.39, 14.419], [-3.224, 4.786, 16.03], [1.253, 4.025, 16.175], [-0.771, 6.714, 16.18], [-2.455, 9.286, 16.169], [-1.298, 2.346, 16.176], [0.967, 1.89, 18.069], [-0.998, 4.486, 18.059], [-2.92, 7.014, 18.038], [1.587, 6.396, 18.01], [-3.522, 2.577, 18.058], [-3.217, 4.815, 20.132], [1.263, 4.176, 20.092], [-0.66, 6.728, 20.086], [-2.582, 9.245, 20.089], [-1.29, 2.213, 20.092], [-1.013, 4.472, 21.991], [-2.92, 7.007, 22.111], [1.616, 6.389, 22.002], [-3.522, 2.579, 21.988], [0.958, 1.922, 21.951]]}, "structure_relaxed_in_r2scan": {"lattice_angstrom": [[3.205, 6.409, 0.0], [-6.409, 3.205, 0.0], [1.604, 0.463, 38.564]], "species": ["Hf", "Hf", "Hf", "Hf", "Hf", "Hf", "Hf", "Hf", "Hf", "Hf", "P", "P", "P", "P", "P", "P", "B", "B", "B", "B", "B", "P", "P", "P", "P", "P", "B", "B", "B", "B", "B", "P", "P", "P", "P", "P", "B", "B", "B", "B", "B", "P", "P", "P", "P", "P", "B", "B", "B", "B", "B", "P", "P", "P", "P", "P", "B", "B", "B", "B", "B", "P", "P", "P", "P", "P", "B", "B", "B", "B", "B", "P", "P", "P", "P", "P", "B", "B", "B", "B", "B", "P", "P", "P", "P", "P", "B", "B", "B", "B", "B", "P", "P", "P", "P", "P", "B", "B", "B", "B", "B", "P", "P", "P", "P", "P", "Hf", "Hf", "Hf", "Hf", "Hf", "P", "Hf", "Hf", "Hf", "Hf", "Hf", "Au", "Au", "Au", "Au", "Au", "Hf", "Hf", "Hf", "Hf", "Hf", "Hf", "Hf", "Hf", "Hf", "Hf", "Au", "Au", "Au", "Au", "Au"], "cartesian_positions_angstrom": [[-2.2, 6.256, -14.686], [2.229, 5.675, -14.65], [-0.381, 3.648, -14.601], [-2.893, 1.768, -14.538], [-4.812, 4.212, -14.486], [-4.515, 6.644, -12.744], [0.1, 5.89, -12.512], [-2.346, 4.298, -12.381], [-1.86, 8.213, -12.411], [-0.923, 1.479, -12.318], [-4.872, 4.371, -11.757], [-1.566, 6.327, -10.353], [-1.592, 3.009, -10.227], [1.593, 6.124, -10.118], [1.588, 3.769, -10.173], [-4.802, 3.015, -10.101], [-3.181, 6.469, -9.143], [-0.007, 3.274, -9.093], [-3.172, 3.147, -9.065], [-0.034, 6.384, -9.059], [-3.193, 9.591, -9.019], [-3.214, 4.818, -7.998], [0.024, 1.632, -7.973], [-0.004, 7.982, -7.917], [-0.048, 4.817, -7.899], [-3.162, 7.996, -7.89], [-4.798, 4.807, -6.824], [-1.585, 1.602, -6.819], [1.598, 4.798, -6.8], [-1.638, 4.822, -6.794], [-1.584, 8.003, -6.76], [-4.796, 3.212, -5.667], [1.601, 3.198, -5.671], [1.616, 6.409, -5.673], [-1.618, 3.203, -5.678], [-1.609, 6.406, -5.646], [0.006, 6.406, -4.533], [-3.204, 3.205, -4.528], [-3.21, 6.409, -4.525], [0.008, 0.002, -4.534], [-0.008, 3.204, -4.541], [-3.205, 1.602, -3.399], [-3.205, 4.807, -3.399], [-3.205, 8.012, -3.399], [0.0, 1.602, -3.399], [0.0, 4.807, -3.399], [1.602, 4.807, -2.266], [-1.602, 1.602, -2.266], [-1.602, 4.807, -2.266], [-1.602, 8.012, -2.266], [-4.807, 4.807, -2.266], [1.602, 6.409, -1.133], [-1.602, 3.205, -1.133], [-1.602, 6.409, -1.133], [-4.807, 3.205, -1.133], [1.602, 3.205, -1.133], [-3.205, 6.409, 0.0], [0.0, 0.0, 0.0], [0.0, 3.205, 0.0], [0.0, 6.409, 0.0], [-3.205, 3.205, 0.0], [-3.205, 8.012, 1.133], [0.0, 1.602, 1.133], [0.0, 4.807, 1.133], [-3.205, 1.602, 1.133], [-3.205, 4.807, 1.133], [-1.602, 4.807, 2.266], [-1.602, 8.012, 2.266], [-4.807, 4.807, 2.266], [1.602, 4.807, 2.266], [-1.602, 1.602, 2.266], [-1.602, 6.409, 3.399], [-4.807, 3.205, 3.399], [1.602, 3.205, 3.399], [1.602, 6.409, 3.399], [-1.602, 3.205, 3.399], [-0.0, 3.205, 4.534], [-0.002, 6.409, 4.534], [-3.204, 3.204, 4.536], [-3.205, 6.41, 4.536], [0.001, -0.0, 4.534], [0.0, 4.808, 5.667], [-3.206, 1.6, 5.672], [-3.204, 4.807, 5.67], [-3.202, 8.014, 5.672], [-0.0, 1.602, 5.667], [-1.602, 4.806, 6.803], [-4.808, 4.807, 6.804], [1.604, 4.811, 6.801], [-1.602, 8.012, 6.818], [-1.604, 1.598, 6.801], [1.606, 3.209, 7.926], [-1.604, 3.2, 7.926], [-1.602, 6.402, 7.948], [-4.806, 3.212, 7.95], [1.603, 6.409, 7.948], [0.001, 3.206, 9.04], [-3.21, 6.39, 9.079], [-3.196, 3.224, 9.079], [-0.004, 6.41, 9.094], [-6.405, 3.205, 9.097], [-3.247, 1.64, 10.279], [0.04, 1.658, 10.267], [-0.036, 4.755, 10.264], [-3.161, 7.97, 10.282], [-3.206, 4.808, 10.288], [1.606, 6.412, 11.424], [-4.933, 3.255, 11.781], [-1.641, 3.103, 11.794], [-1.476, 6.357, 11.789], [1.635, 3.318, 11.812], [-3.21, 4.804, 13.27], [-3.42, 2.382, 14.213], [0.787, 1.8, 14.229], [-0.801, 4.589, 14.227], [-2.99, 7.21, 14.228], [1.6, 6.392, 14.403], [-3.212, 4.775, 16.222], [1.259, 4.084, 16.212], [-0.684, 6.735, 16.214], [-2.502, 9.278, 16.205], [-1.284, 2.301, 16.208], [0.959, 1.897, 18.077], [-0.963, 4.478, 18.076], [-2.896, 7.036, 18.041], [1.592, 6.395, 18.083], [-3.524, 2.558, 18.084], [-3.212, 4.824, 20.16], [1.286, 4.154, 20.156], [-0.669, 6.712, 20.15], [-2.563, 9.246, 20.152], [-1.278, 2.228, 20.147], [-0.994, 4.449, 22.009], [-2.927, 6.985, 22.24], [1.623, 6.392, 21.996], [-3.494, 2.578, 21.977], [0.95, 1.911, 21.996]]}}], "notes_on_the_results": {"notes": ["in cells 1 and 2 the two interfaces together are rich in the semiconductor's anions, as the search could choose among a face's endings and add atoms; a real contact with fewer to draw on could have another barrier", "in 1 of its 2 cells the two crystals have mixed, so the interface isn't abrupt: the barrier there is that of the mixed layer found, and not of the contact's own crystal and face, and the interface energy includes the heat of that reaction, as far as this thin cell and short search let it go", "the search could add or remove atoms at the chemical potentials given, as if from a reservoir, and the interface energy includes what that gained; had the two crystals been their only source, with pure elements left over, the same cells would give 1.53 J/m², or less if those elements reacted in turn"]}, "run_times": ["structure search with the learned potential PET-MAD, 2 runs (112 to 137 atoms): 696 to 716 s each on 16 vCPUs (AMD EPYC, Intel Xeon).", "r²SCAN relaxation in our DFT code, 2 runs (112 to 137 atoms): 220 to 228 s each on 16 vCPUs (Intel Xeon).", "r²SCAN single point in our DFT code (112 atoms): 357 s on 16 vCPUs (AMD EPYC).", "r²SCAN single point in our DFT code (137 atoms): 197 s on 16 vCPUs (Intel Xeon)."]}